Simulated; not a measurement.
{"formula": "Sr3Sc2Bi4", "space_group": "C2/m", "property": "Seebeck coefficient against doping and temperature", "of": {"carriers": "electrons"}, "method": {"name": "Boltzmann equation at a constant relaxation time, on HSE06's bands with spin–orbit coupling, as our own script fitted them to its levels and r²SCAN's", "program": "The DFT code and BoltzTraP2 26.3.1", "known_error": "In our tests on 16 doped crystals with gaps under 1 eV in r²SCAN, it missed 66 measured coefficients by 20 μV/K in the median, and nine in ten by under 70."}, "notes": ["BoltzTraP2 interpolated the bands from 219 k-points that symmetry leaves distinct, and misses further points near the edges by about 1 meV.", "The undoped values hang on the gap, and the coefficient above all on the assumption that electrons and holes have the same relaxation time. At 300 K they hold only for a perfect crystal, since a real one's defects can outnumber so few carriers. At 300 K the coefficient can be tens of μV/K off, since the sums count no state over 18 kT from the Fermi level.", "Each mass is that of one parabolic band with as many electrons and the same conductivity or Seebeck coefficient. Those are of the electrons alone, and count the undoped crystal's own among them.", "The values without an axis are for grains of all orientations side by side. In so low a symmetry the axes are the conductivity's principal ones, which are found anew at each doping and temperature.", "While one sign of carrier conducts, the coefficient depends on how the relaxation time changes with energy, and not on its length. The second set of values has scattering in proportion to the density of states, which in doped crystals missed measurements by more, nearly always falling short, and sometimes had the wrong sign.", "Doping only moves the Fermi level in the static crystal's bands, which is crude at 10²¹ per cm³. Phonon drag and polarons are left out, and whether the crystal can be so doped or so heated isn't calculated.", "The remaining notes are on the crystal's structure and ground state.", "The ground state's two gaps alone don't show whether spin–orbit coupling has inverted the bands.", "Without spin–orbit coupling, the gap in r²SCAN+rVV10 of a compound of Pb, Bi or Po can be far wider than the real one, as it is in PbTe and Bi₂Te₃.", "With spin–orbit coupling a gap in r²SCAN+rVV10 is usually too narrow, unless the bands are inverted, so it needn't be nearer the real one than the gap without."], "caution": "Some of these results are doubtful; see the notes after them.", "values": {"net_doping_per_cm3": [1e+18, 1e+19, 1e+20, 1e+21], "seebeck_coefficient_microvolt_per_K": {"300 K": [-652, -454, -260, -88], "600 K": [147, -395, -336, -150], "900 K": [157, 89, -289, -188]}, "seebeck_coefficient_with_scattering_by_density_of_states_microvolt_per_K": {"300 K": [-584, -388, -197, -75], "600 K": [398, -15, -306, -150], "900 K": [270, 261, -76, -180]}, "seebeck_coefficient_by_axis_microvolt_per_K": {"best conducting": {"300 K": [-678, -480, -287, -119], "600 K": [173, -402, -364, -174], "900 K": [148, 79, -305, -200]}, "second": {"300 K": [-614, -415, -219, -62], "600 K": [165, -383, -296, -127], "900 K": [213, 151, -261, -182]}, "third": {"300 K": [-656, -458, -263, -32], "600 K": [13, -386, -301, -79], "900 K": [94, 25, -256, -129]}}, "conductivity_over_relaxation_time_1e18_per_ohm_m_s": {"300 K": [0.012, 0.12, 1.2, 7.8], "600 K": [0.063, 0.093, 0.77, 6.5], "900 K": [0.51, 0.47, 0.76, 6.0]}, "conductivity_over_relaxation_time_by_axis_1e18_per_ohm_m_s": {"best conducting": {"300 K": [0.017, 0.17, 1.6, 13], "600 K": [0.12, 0.16, 1.3, 13], "900 K": [0.99, 0.91, 1.5, 12]}, "second": {"300 K": [0.012, 0.12, 1.1, 5.6], "600 K": [0.041, 0.063, 0.53, 3.9], "900 K": [0.36, 0.33, 0.47, 3.5]}, "third": {"300 K": [0.0078, 0.078, 0.74, 4.5], "600 K": [0.029, 0.053, 0.45, 2.9], "900 K": [0.19, 0.18, 0.34, 2.2]}}, "undoped_seebeck_coefficient_microvolt_per_K": {"300 K": 372, "600 K": 242, "900 K": 164}, "undoped_seebeck_coefficient_with_scattering_by_density_of_states_microvolt_per_K": {"300 K": 785, "600 K": 408, "900 K": 270}, "undoped_seebeck_coefficient_by_axis_microvolt_per_K": {"best conducting": {"300 K": 504, "600 K": 264, "900 K": 155}, "second": {"300 K": 210, "600 K": 262, "900 K": 219}, "third": {"300 K": 137, "600 K": 115, "900 K": 101}}, "undoped_conductivity_over_relaxation_time_1e18_per_ohm_m_s": {"300 K": 0.00023, "600 K": 0.069, "900 K": 0.52}, "undoped_conductivity_over_relaxation_time_by_axis_1e18_per_ohm_m_s": {"best conducting": {"300 K": 0.00041, "600 K": 0.13, "900 K": 1.0}, "second": {"300 K": 0.00016, "600 K": 0.046, "900 K": 0.37}, "third": {"300 K": 0.00012, "600 K": 0.03, "900 K": 0.19}}, "undoped_carriers_of_each_sign_per_cm3": {"300 K": 5300000000000000.0, "600 K": 2.1e+18, "900 K": 1.9e+19}, "fermi_level_above_the_conduction_band_bottom_eV": {"300 K": [-0.14, -0.08, -0.02, 0.06], "600 K": [-0.29, -0.22, -0.1, 0.04], "900 K": [-0.32, -0.3, -0.19, 0.01]}, "conductivity_mass_in_electron_masses": {"300 K": [2.3, 2.3, 2.4, 3.6], "600 K": [3.6, 3.6, 3.6, 4.3], "900 K": [4.2, 4.2, 4.3, 4.7]}, "seebeck_mass_in_electron_masses": {"300 K": [3.4, 3.4, 3.4, 3.1], "600 K": [3.2, 3.2, 3.2, 3.1], "900 K": [3.0, 3.0, 3.0, 2.9]}, "highest_power_factor_over_relaxation_time_1e10_W_per_m_K2_s": {"300 K": 9.4, "600 K": 15, "900 K": 21}, "doping_at_that_power_factor_per_cm3": {"300 K": 3e+20, "600 K": 7e+20, "900 K": 1e+21}, "seebeck_coefficient_at_that_power_factor_microvolt_per_K": {"300 K": -178, "600 K": -180, "900 K": -188}, "gap_of_these_bands_eV": 0.49}, "structure": {"cell": {"a": 15.142, "b": 4.785, "c": 10.553, "beta": 124.25}, "sites": [["Sr", "2a", 0, 0, 0], ["Sr", "4i", 0.3657, 0, 0.2636], ["Sc", "4i", 0.3212, 0, 0.6505], ["Bi", "4i", 0.0877, 0, 0.4037], ["Bi", "4i", 0.3224, 0, 0.916]], "relaxed_in": "r²SCAN+rVV10", "starting_structure": "a calculated one from the Alexandria database"}, "ground_state": {"method": "r²SCAN+rVV10", "program": "dft", "energy_above_hull_meV_per_atom": 75, "magnetic_order": "none"}, "notes_on_the_results": {"notes": ["The bands are r²SCAN's, corrected by a fit to HSE06's own levels at 53 k-points. Near the edges the fit misses a point that is left out of it by about 10 meV, on average.", "The bands have a gap of 0.49 eV, against a gap of 0.25 eV in r²SCAN with spin–orbit coupling. HSE06 was made self-consistent on a thin k-mesh, which can widen a narrow gap by about 0.05 eV.", "Within 0.3 eV of their bottom, the conduction bands have minima at a point near k = (0.38, 0.4, 0.32) (4 valleys), at a point near k = (0.04, 0.54, 0.07) (2 valleys, 0.13 eV higher) and at the zone-boundary point k = (1, 0, 0) (one valley, 0.17 eV higher). Here k is in the reciprocal axes of the conventional cell. Near the conduction band's bottom the fit misses one of HSE06's own levels by 28 meV, so a valley there may be only the fit's, and the electrons' masses and coefficients may be well off. Valleys with a barrier of under 15 meV between them count as one.", "The undoped crystal's own electrons and holes change the coefficient by 10 μV/K or more up to 10¹⁹ per cm³ at 600 K and up to 10²⁰ at 900 K, and the second set's often at heavier doping and lower temperature too. Those values, of which some even have their sign reversed, hang on the gap, and on giving electrons and holes the same relaxation time.", "The highest power factor is sought among the dopings of 10¹⁷ to 10²¹ per cm³ that give the coefficient the carriers' own sign, and leave the Fermi level within 0.5 eV of the gap. At 900 K it is still rising at one of those limits."]}, "run_times": {"this_property": ["r²SCAN single point, 2 runs (9 atoms): 9 s (36 k-points) and 17 s (135 k-points) on 4 vCPUs (AMD EPYC).", "r²SCAN single point with band energies (9 atoms, 81 k-points, bands at 140 k-points): 12 s on 16 vCPUs (AMD EPYC).", "r²SCAN single point with band energies, 2 runs (9 atoms, 81 k-points): 16 s (bands at 15 k-points) and 21 s (bands at 45 k-points) on 4 vCPUs (AMD EPYC).", "r²SCAN+SOC single point with band energies, 6 runs (9 atoms, 60 k-points): from 20 s (bands at 11 k-points) to 70 s (bands at 83 k-points) on 16 vCPUs (Intel Xeon), summing to 3.4 min.", "Gaussian-process model of a hybrid's correction to the bands, 4 runs: 2 to 4 s each on 4 vCPUs (Intel Xeon), summing to 11 s.", "HSE06+SOC single point with band energies, 4 runs (9 atoms, 24 k-points, light settings): from 85 s (bands at 12 k-points) to 3.8 min (bands at 9 k-points) on 16 vCPUs, summing to 12 min.", "BoltzTraP2, band interpolation and Boltzmann transport (9 atoms, 9 bands, 219 irreducible k-points): 6 s on 4 vCPUs (Intel Xeon).", "BoltzTraP2, band interpolation and search for valleys (9 atoms, 9 bands, 219 irreducible k-points): 5 s on 4 vCPUs (Intel Xeon).", "Together these used 4.2 vCPU-hours."]}}